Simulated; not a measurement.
{"formula": "PtAu2Zn8", "space_group": "C2/m", "property": "Bader charges", "method": {"name": "r²SCAN, with Bader's analysis of the density", "program": "our DFT code", "known_error": "In our tests on over 100 crystals, our DFT code's and VASP's mean charges of an element differed by 0.01 e in the median, and by about 0.3 e at most, in perchlorates, where our DFT code's match a calculation with all the electrons."}, "notes": ["Sites are numbered by element in the order of the structure's list, and are given only where an element's atoms differ by 0.05 e or more.", "A Bader charge is not an oxidation state: in a salt it's usually smaller, and in an alloy it also counts how the atoms share the space.", "Our own script averages the atoms' charges, and gives any maximum of the density on a bond between two like atoms of a non-metal or metalloid to those atoms.", "Electrons between the atoms, as in an electride, count as an atom's unless the density has a maximum there.", "The values leave out spin–orbit coupling."], "structure": {"cell": {"a": 6.773, "b": 12.38, "c": 4.418, "beta": 110.51}, "sites": [["Pt", "2a", 0, 0, 0], ["Au", "4h", 0, 0.3033, 0.5], ["Zn", "4g", 0, 0.2036, 0], ["Zn", "4i", 0.4006, 0, 0.2028], ["Zn", "8j", 0.2015, 0.104, 0.6398]], "relaxed_in": "r²SCAN", "starting_structure": "a calculated one from the Alexandria database"}, "values": {"mean_charges_e": {"Pt": -1.17, "Au": -0.89, "Zn": 0.37}, "charges_of_unlike_sites_e": {"Zn1": 0.45, "Zn2": 0.27, "Zn3": 0.38}, "mean_basin_volumes_Å3": {"Pt": 21.6, "Au": 22.8, "Zn": 13.3}}, "ground_state": {"method": "r²SCAN", "program": "our DFT code", "energy_above_hull_meV_per_atom": 104, "magnetic_order": "none"}, "run_times": {"this_property": ["Our DFT code, r²SCAN single point with Bader charges (11 atoms, 576 k-points): 31 s on 16 vCPUs (Intel Xeon)."]}}